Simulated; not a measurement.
{"formula": "Ti2C", "space_group": "Pbcn", "property": "Bader charges", "method": {"name": "r²SCAN, with Bader's analysis of the density", "program": "our DFT code", "known_error": "In our tests on over 100 crystals, our DFT code's and VASP's mean charges of an element differed by 0.01 e in the median, and by about 0.3 e at most, in perchlorates, where our DFT code's match a calculation with all the electrons."}, "notes": ["A Bader charge is not an oxidation state: in a salt it's usually smaller, and in an alloy it also counts how the atoms share the space.", "Our own script averages the atoms' charges, and gives any maximum of the density on a bond between two like atoms of a non-metal or metalloid to those atoms.", "Electrons between the atoms, as in an electride, count as an atom's unless the density has a maximum there."], "caution": "The crystal's structure or ground state is in some doubt; see the notes after the results.", "structure": {"cell": {"a": 4.938, "b": 5.945, "c": 5.324}, "sites": [["Ti", "8d", 0.2375, 0.1227, 0.0826], ["C", "4c", 0, 0.8663, 0.25]], "relaxed_in": "r²SCAN", "starting_structure": "a calculated one from the Alexandria database"}, "values": {"mean_charges_e": {"Ti": 1.18, "C": -2.37}, "mean_basin_volumes_Å3": {"Ti": 12.0, "C": 15.0}}, "ground_state": {"method": "r²SCAN", "program": "our DFT code", "energy_above_hull_meV_per_atom": 67, "magnetic_order": "none"}, "notes_on_the_results": {"notes": ["The remaining notes are on the crystal's structure and ground state.", "Another structure of this formula, one from the Materials Project in space group Fd-3m, lies 62 meV per atom below the crystal."]}, "run_times": {"this_property": ["Our DFT code, r²SCAN single point with Bader charges (12 atoms, 560 k-points): 47 s on 4 vCPUs (AMD EPYC)."]}}